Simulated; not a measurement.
{"formula": "S4I2O15", "space_group": "P1", "property": "band gap under pressure", "method": {"name": "r²SCAN+rVV10, from cells of slightly less and more volume with the shape and atoms relaxed, at 0 K", "program": "dft", "known_error": "In our tests of r²SCAN on nine mostly stiff crystals without moments, the gap's dE/d ln V was on average 1.0 eV from the measured one and its dE/dP 7 meV per GPa, though a soft crystal's error per GPa can be many times that."}, "notes": ["Its molecules, chains or layers are only weakly bound to one another, so the modulus, and any slope per GPa, is rough.", "The slopes leave out spin–orbit coupling, which can change them.", "The remaining notes are on the crystal's structure and ground state.", "The gap in r²SCAN+rVV10 is typically 20 to 30% too narrow, by our tests."], "values": {"gap_slope_with_pressure_meV_per_GPa": -80.4, "gap_slope_with_log_volume_eV": 1.74, "least_direct_gap_slope_with_log_volume_eV": 1.58, "hydrostatic_bulk_modulus_GPa": 21.7}, "structure": {"cell": {"a": 5.309, "b": 6.693, "c": 8.983, "alpha": 96.04, "beta": 94.38, "gamma": 109.51}, "sites": [["S", "1a", 0, 0, 0], ["S", "1a", 0.162, 0.5359, 0.6264], ["S", "1a", 0.5729, 0.0429, 0.402], ["S", "1a", 0.815, 0.558, 0.046], ["I", "1a", 0.2999, 0.0287, 0.7165], ["I", "1a", 0.4944, 0.5532, 0.3293], ["O", "1a", 0.0551, 0.0684, 0.1579], ["O", "1a", 0.0734, 0.5507, 0.0235], ["O", "1a", 0.1487, 0.5391, 0.4578], ["O", "1a", 0.2467, 0.9646, 0.9402], ["O", "1a", 0.2985, 0.3954, 0.6731], ["O", "1a", 0.3236, 0.0275, 0.4791], ["O", "1a", 0.3864, 0.7648, 0.696], ["O", "1a", 0.4686, 0.8293, 0.2814], ["O", "1a", 0.5711, 0.3879, -0.0082], ["O", "1a", 0.6168, 0.2099, 0.3071], ["O", "1a", 0.7731, 0.7573, 0.9732], ["O", "1a", 0.7922, 0.0402, 0.5029], ["O", "1a", 0.8282, 0.6293, 0.2189], ["O", "1a", 0.8826, 0.1057, 0.9005], ["O", "1a", 0.9072, 0.5212, 0.674]], "relaxed_in": "r²SCAN+rVV10", "starting_structure": "a calculated one from the Materials Project"}, "ground_state": {"method": "r²SCAN+rVV10", "program": "dft", "energy_above_hull_meV_per_atom": 0, "band_gap_eV": 2.7, "band_gap_with_spin_orbit_eV": 2.7, "magnetic_order": "none"}, "notes_on_the_results": {"notes": ["With 2% less and more volume (steps of 0.02 in ln V), and the shape and atoms relaxed, the pressure changes by +0.47 and −0.40 GPa, which is a bulk modulus of 21.7 GPa. Each 1% of volume changes a by 0.55%, b by 0.12% and c by 0.30%, and the angles too.", "The r²SCAN+rVV10 gap changes by −36 meV when squeezed and by +34 meV when stretched, so dE/d ln V is 1.74 eV and dE/dP is −80.4 meV per GPa.", "The least direct gap changes by −33 meV when squeezed and by +30 meV when stretched, so its dE/d ln V is 1.58 eV and its dE/dP is −73.0 meV per GPa."]}, "run_times": {"this_property": ["r²SCAN+rVV10 relaxation in a fixed cell, 11 runs (21 atoms, 140 k-points): from 32 s (1 step) to 2.2 min (10 steps) on 16 vCPUs (AMD EPYC), summing to 16 min.", "r²SCAN+rVV10 single point with band energies, 3 runs (21 atoms, 40 k-points): from 16 s (bands at 70 k-points) to 20 s (bands at 66 k-points) on 16 vCPUs (AMD EPYC), summing to 55 s.", "Together these used 4.4 vCPU-hours."]}}